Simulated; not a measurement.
{"material": "amorphous Si₈₉Zr₁₁ oxynitride with 40% N", "nominal_atomic_percent": {"N": 25.0, "O": 37.5, "Si": 33.38, "Zr": 4.13}, "how_its_cells_were_made": "The learned potential PET-MAD-S 1.6 cooled 6 melts of about 97 atoms (starting temperature 3800 to 4300 K) at 84 to 94 K/ps, with its pressure corrected to DFT's, to 45% of their starting temperature, and then to 300 K in a few ps. VASP, in r²SCAN+rVV10 without spin, then relaxed each glass's atoms and volume at 0 K. Springs kept the hot anions from pairing. So fast a quench leaves more disorder than a real glass has, and the composition may really crystallise or unmix.", "cell": "Number 5 of 6. One cell's values scatter about the glass's.", "atoms_in_the_cell": {"N": 24, "O": 36, "Si": 32, "Zr": 4}, "structure": {"method": "A learned potential's quench, last relaxed in r²SCAN+rVV10 by our DFT code.", "cubic_cell_side_angstrom": 10.622, "positions_angstrom": {"N": [[4.08, 2.53, 7.1], [8.43, 7.56, 7.68], [3.7, 2.5, 10.17], [0.94, 3.59, 10.51], [9.88, 4.46, 3.81], [0.1, 6.12, 1.02], [8.67, 6.37, 5.38], [7.34, 1.78, 2.55], [8.03, 10.29, 8.89], [2.13, 8.62, 6.19], [4.55, 1.35, 2.14], [5.29, 2.24, 4.57], [10.22, 2.06, 4.63], [1.74, 1.67, 2.04], [3.15, 9.65, 0.2], [0.62, 6.25, 5.76], [3.75, 7.13, 9.94], [7.56, 8.0, 2.95], [5.18, 6.56, 1.66], [2.39, 7.43, 1.84], [3.43, 4.94, 1.02], [3.53, 6.16, 5.42], [1.8, 5.07, 3.26], [4.32, 0.29, 6.09]], "O": [[8.36, 9.94, 1.22], [5.5, 0.52, 8.5], [9.52, 3.95, 6.63], [6.92, 5.24, 2.64], [6.26, 1.17, 0.06], [6.1, 7.19, 5.99], [8.79, 0.8, 6.4], [8.71, 10.49, 3.73], [9.7, 8.33, 10.0], [4.51, 4.57, 3.43], [3.9, 9.08, 8.14], [1.89, 0.15, 7.21], [9.96, 5.26, 9.16], [10.57, 7.17, 3.27], [1.69, 2.49, 8.26], [2.68, 1.33, 4.29], [7.69, 9.04, 5.49], [7.83, 6.81, 0.74], [0.7, 9.7, 1.53], [9.83, 1.38, 1.77], [6.13, 10.31, 3.69], [7.76, 3.28, 4.74], [0.06, 10.01, 5.25], [4.78, 5.93, 7.8], [2.77, 3.51, 5.02], [10.19, 9.78, 7.8], [5.83, 4.6, 5.88], [2.89, 9.85, 2.87], [2.17, 6.52, 7.78], [0.72, 0.88, 10.24], [5.71, 3.54, 1.14], [9.79, 1.92, 8.61], [6.62, 2.14, 6.82], [3.03, 4.52, 9.04], [9.06, 3.98, 0.72], [5.74, 9.15, 10.02]], "Si": [[10.31, 4.83, 0.05], [10.06, 6.13, 4.48], [1.14, 6.34, 2.32], [6.36, 3.13, 5.54], [5.27, 1.25, 7.14], [6.81, 6.82, 2.02], [2.33, 9.11, 1.51], [7.71, 7.52, 6.12], [9.13, 0.59, 7.97], [5.0, 4.84, 1.91], [5.02, 2.08, 0.63], [3.04, 0.82, 2.74], [8.92, 8.77, 8.7], [3.45, 6.11, 8.66], [5.86, 1.26, 3.27], [2.65, 3.86, 0.03], [9.6, 0.56, 5.02], [2.11, 6.9, 6.17], [8.46, 0.6, 2.13], [3.17, 4.96, 4.25], [0.62, 0.71, 1.21], [7.36, 9.3, 3.94], [0.86, 9.69, 6.61], [3.25, 2.85, 8.49], [9.35, 3.46, 5.12], [3.25, 9.84, 6.88], [3.63, 6.66, 0.94], [3.73, 1.98, 5.4], [6.47, 10.54, 9.63], [4.1, 8.85, 9.76], [0.57, 2.26, 9.41], [5.08, 5.98, 6.21]], "Zr": [[9.31, 7.97, 1.3], [1.18, 3.01, 3.6], [9.79, 5.83, 7.28], [8.16, 3.73, 2.41]]}}, "density": {"method": "The volume that VASP's r²SCAN+rVV10 gave after the learned potential's quench.", "known_error": "It was 4% from the measured density (root mean square) in 45 oxide glasses and dense films.", "g_per_cm3": 3.01}, "thermal_conductivity": {"method": "Calculated by the harmonic theory of Allen and Feldman, in r²SCAN+rVV10 without spin, by our plane-wave PAW DFT code. That relaxed the cell's atoms again at its volume, to 0.003 eV/Å, and found its force constants by perturbation theory, at 500 eV and Γ. They were interpolated to 4×4×4 wavevectors, with the long-ranged forces of the Born charges. A mode's diffusivity sums its couplings to the others by the heat flux, and we gave that sum's delta function a Gaussian's standard deviation of 1.7 meV, which is four spacings of the lower half of the modes. The modes have Bose–Einstein statistics, and the structure is frozen at every temperature. Anharmonicity, the long free paths of sound waves, any electrons' heat and a film's interfaces are left out.", "known_error": "It usually reads low, and it failed its check on films. For about 55 bulk oxide glasses at room temperature, it gave a median 0.8 of the measured value, and 0.65 to 1.1 for eight in ten. About a quarter of those were measured as diffusivities, which we multiplied by our own heat capacities. For 19 oxide and nitride films the median was 0.8 too, but that range was 0.5 to 1.6, and it predicted the changes between one laboratory's films no better than assuming none. In–Zn and In–Ga–Zn oxides read 0.45 to 0.75, and no oxide of Hf or Zr could be checked. Other temperatures are nearly unchecked, and the cold values can be much lower still, as Si₃N₄'s was at 100 K.", "at_300_k_w_per_m_k": 0.977, "along_x_y_and_z_at_300_k_w_per_m_k": [0.977, 1.04, 0.909], "by_temperature_w_per_m_k": {"100 K": 0.415, "150 K": 0.619, "200 K": 0.772, "250 K": 0.888, "300 K": 0.977, "400 K": 1.1, "500 K": 1.18, "600 K": 1.23}}, "dielectric_response": {"method": "Perturbation theory in r²SCAN+rVV10 by our DFT code, on a shifted 2×2×2 mesh, with the ions' part from the harmonic modes at Γ. One soft mode can dominate that part in a cell.", "known_error": "These weren't themselves checked against measurements. In 356 oxide cells both constants were a median 2% above those of a method in VASP, whose static constant erred by about 25% against measured oxides. That one was 1.6 to 1.8 times too high for five of nine films with much La or Zr, and only 0.4 to 0.6 of the four highest measured constants, those of Nb₂O₅, SrTa₂O₆, LaLuO₃ and a bismuth borate.", "electronic_dielectric_constant": 3.23, "static_dielectric_constant": 7.79, "mean_born_charges_e": {"N": -2.27, "O": -1.92, "Si": 3.32, "Zr": 4.33}}, "run_times": ["r²SCAN+rVV10 relaxation, perturbation theory with a field and Allen–Feldman sums in our DFT code (96 atoms): 434 s on 16 vCPUs (AMD EPYC)."]}